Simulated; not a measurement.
{"formula": "BaAg2In5", "space_group": "Immm", "property": "orbital make-up of the electronic states", "method": {"name": "r²SCAN, with Löwdin's projections of the states", "program": "our DFT code", "known_error": "In our tests on 61 crystals, our DFT code and VASP agreed within 0.05 eV on a centre and 1 point on a share nine times in ten, but another choice of orbitals often changes a share by 10 to 60% of itself, and typically moves a centre by 0.1 eV, or by 0.3 for an early metal's d and 0.7 for a metal's p."}, "notes": ["Our DFT code projects the states on free atoms' orbitals, made orthogonal by Löwdin's method, and our own script averages over energy, so counts and shares are approximate.", "A shell's centre is the mean energy of the middle 80% of its filled states, over all its element's atoms, and its marks are the means around their 10% and 90% points. Its count includes its share of the bonds, so a formally empty shell has one too.", "Energies are from the Fermi level, and states are counted down to −12 eV, or −17 for Ba 5p, In 5s and In 5p. A shell may have gaps between its marks, so its centre is a mean and needn't be a level. Weight in a distant band can pull a mark far out, and the centre too.", "Densities of states are of both spins, and are converged to about 5%, except beside narrow peaks and in dips. Those at the Fermi level are averaged over about 0.1 eV, so beside a steep edge they take in its tail.", "The rest of the states lies in shells that aren't named, such as most elements' outer s, or in no orbital, as between the atoms. Most metals' empty p shells aren't projected on, so their neighbours' counts and shares take in part of that weight.", "The empty d shell of Ba is projected on for the shares, and not for the counts.", "The d shell of Ba is wide enough to take in part of the neighbours' states, so its weight at the Fermi level can be too high.", "These states are calculated without spin–orbit coupling, which would split Ba 5p and In 5p."], "values": {"filled_shells": {"Ba 5p": {"electrons_per_atom": 6.0, "centre_eV": -14.14, "lower_mark_eV": -14.2, "upper_mark_eV": -14.0}, "Ag 4d": {"electrons_per_atom": 9.8, "centre_eV": -5.42, "lower_mark_eV": -6.1, "upper_mark_eV": -4.5}, "In 5s": {"electrons_per_atom": 1.3, "centre_eV": -5.37, "lower_mark_eV": -8.5, "upper_mark_eV": -1.5}, "In 5p": {"electrons_per_atom": 2.2, "centre_eV": -3.06, "lower_mark_eV": -7.4, "upper_mark_eV": -0.6}}, "states_at_the_fermi_level_per_eV_per_atom": 0.33, "mean_states_per_eV_per_atom_in_ranges_from_the_fermi_level": {"−1.5 to 0 eV": 0.4, "−0.3 to 0 eV": 0.34, "0 to 0.3 eV": 0.32, "0 to 1.5 eV": 0.34}, "shares_at_the_fermi_level_percent": {"In 5p": 58, "In 5s": 17, "Ba 5d": 14, "Ag 4d": 4, "the rest": 7}, "states_at_the_fermi_level_per_eV_per_atom_of_its_element": {"Ba 5d": 0.38, "Ag 4d": 0.054, "In 5s": 0.088, "In 5p": 0.3}}, "structure": {"cell": {"a": 4.572, "b": 8.117, "c": 11.194}, "sites": [["Ba", "2a", 0, 0, 0], ["Ag", "4j", 0.5, 0, 0.251], ["In", "2d", 0.5, 0, 0.5], ["In", "8l", 0, 0.1902, 0.3541]], "relaxed_in": "r²SCAN", "starting_structure": "a calculated one from the Alexandria database"}, "ground_state": {"method": "r²SCAN", "program": "our DFT code", "energy_above_hull_meV_per_atom": 30, "magnetic_order": "none"}, "notes_on_the_results": {"notes": ["Within 1.5 eV of the Fermi level the density of states, per eV and atom and averaged over about 0.1 eV, is highest (0.51) at the upper end of that range. Within 1.5 eV of the Fermi level it is lowest (0.27) at +0.50 eV."]}, "run_times": {"this_property": ["Our DFT code, r²SCAN single point with density of states, 2 runs (8 atoms, 9×9×9 k-mesh, 17×17×17 k-mesh for the density of states): 56 to 58 s each on 16 vCPUs (AMD EPYC).", "Of these, the runs added for the analysis of the shells (methods run: r²SCAN) used 15 vCPU-minutes.", "Of these, the runs added for the analysis of the Fermi level (methods run: r²SCAN) used 15 vCPU-minutes.", "A calculation may also rest on runs that weren't added for it."]}}